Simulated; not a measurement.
{"title": "Selective deposition: a molecule's loss from a full layer of hexyne [3-hexyne] on amorphous TiO₂ with 4.1 OH per nm², by heat", "notation": "A star marks what is bound to the surface. Where an atom or a bond is called the face's, it may be the layer's.", "scope": "Only a few sorts of loss were searched, and “the by-product” is whatever leaves the layer. The molecule's going back as it came isn't among them. A step that takes a proton of the face's was tried only for a molecule with one nearby. No other isomer of what leaves was searched.", "series": [{"series": "Selective deposition: a molecule's loss from a layer of hexyne [3-hexyne] on each surface, by heat", "what_changes": "the surface"}, {"series": "Selective deposition: a molecule's loss from a layer of each inhibitor on amorphous TiO₂ with 4.1 OH per nm², by heat", "what_changes": "the inhibitor"}], "method": {"slab": "The slab is a free film of fixed area, which a learned potential quenched from the melt and r²SCAN+rVV10 relaxed. Its lower part is held, and its back is bare. r²SCAN+rVV10 chose the places of three split water molecules on top, and found none of the potential's annealed forms lower. It carries a layer of C₆H₁₁ from hexyne, held by C–O bonds, in place of some of the face's H (hexyne + H* → C₆H₁₁*), with 4 in the cell, or 2.7 per nm². Learned potentials proposed that packing, and it's full by our own criterion. For each sort of loss up to three molecules were tried, from the half that the potential finds better held (or the nearest pairs, for a disulfide), and the easiest is given. A weaker one may go sooner, and the last ones later. For this record DFT relaxed all but the 47 held atoms of the slab's 181 (Ti₃₆C₂₄H₄₆O₇₅), in a periodic cell of 13.00 by 13.00 Å at 120° (1.46 nm²) that is 30 Å high.", "dft": "Plane-wave PAW DFT, with a cutoff of 540 eV (around which the plane waves fade out), the Γ point alone, Gaussian smearing of 0.01 eV and a dipole correction. Each gas is one molecule in a box, at the same cutoff. Structures were converged on r²SCAN+rVV10's own forces, to 0.03 eV/Å unless a doubt says otherwise, by our optimiser, in which a learned potential only chooses the next point. Each energy is then a single point with a search for lower electronic states, magnetic ones included. The values in HSE06-D3(BJ), optB88-vdW, rev-vdW-DF2 and ωB97M-V are such single points on r²SCAN+rVV10's structures, and not those methods' own minima or saddles.", "search_for_reactions": "The sorts of reaction were chosen by rule, from the molecule's groups and the face's sites. Each was searched with the potential PET-MAD (PET-MAD-S 1.6, learned from r²SCAN without spin), with D3(BJ) added, from many conformers at a few sites of each kind, by climbing from half-made bonds and by driving them. DFT followed the likeliest paths of the likeliest sorts, going by their tops and by how firmly their products are held. A product is its own path's, and a lower one may lie at another site. A saddle has a negative curvature in DFT, and was followed down on both sides. No barrier was searched for between the layer and a path's own start. A lower path, or another reaction altogether, may exist.", "warnings": "The optimiser's points go through the program's interface for dynamics, which can warn of a trajectory's energy whenever the search jumps to an unrelated structure. A real change of electronic state at a given structure shows against its single point, and is then listed as a doubt.", "states": "All of these are r²SCAN+rVV10's, unless a key names another method. An atom's number is its place in the cell, and a bonded neighbour is any atom within about 1.3 times the sum of the covalent radii, which at a saddle can be a mere contact. Energies count from the surface before the step, with any arriving gas far away. An imaginary wavenumber is from DFT's curvature along a direction that the optimiser's model gave, so its size is a lower limit. A slab's gap and edges are those of the whole thin slab at its k-points, surface states and underside included, so they aren't the material's own. Where a molecule has no bound empty level, its LUMO is a state of its box. The dipole is the whole cell's, and is positive where its positive end is on top. Lists of vibrations hold the other atoms still, and so can give a smaller imaginary one. Positions are those of the molecule and the atoms that hold it, with the vacuum along +z."}, "known_errors": ["This method's transition states missed our check against measurements: r²SCAN+rVV10 put 18 of 19, mostly of small molecules on silicon and metals, lower against the gas than experiments do, and was off by 0.38 eV on average (76% of their mean size, or 3.7 decades in a rate at 250 °C), and rev-vdW-DF2 by 0.30 eV (59%). A second check judged r²SCAN+rVV10's mean errors by pass marks that we fixed beforehand. Its measurements are mostly of small molecules, and its desorptions mostly of weakly bound ones, near 200 K. The 55 free-energy barriers to desorption from metals were 22% off, mostly too high, which passes, but is no better than guessing one value for all (rev-vdW-DF2 was 30% off, mostly too low, and misses). Without Au and Ag r²SCAN+rVV10's error is 32%, which would miss. The 31 on bare oxides and graphite were 18% off, which passes (rev-vdW-DF2 was 29% off, and misses). The 20 prefactors of desorption were 1.5 decades off, mostly too high, which only just passes, but is no better than guessing one value for all. The 16 free-energy barriers to a first reaction on metals were 26% off, mostly too low, which misses (rev-vdW-DF2 was 26% off, mostly too low, and misses). The 14 free-energy barriers to a layer's decomposition on metals were 51% off, mostly too high, which misses, and is no better than guessing one value for all (rev-vdW-DF2 was 50% off, and misses). The worst was four times too high, in a perfect layer that left its fragments no free site, and 3 more layers gave no value. The 10 chances that a precursor reacts at a collision were 4.2 decades off, too high in 8, which misses, and is no better than guessing one value for all (rev-vdW-DF2 was 4.0 decades off, too high in 8, and misses). About half of those references are our estimates from the dose that saturates a face, whereas the calculation is for its best site. The 12 chances that H₂ or CH₄ reacts at a collision with a metal were 1.6 decades off, too high in 12, which passes (rev-vdW-DF2 was 1.0 decades off, too high in 10, and passes). The 43 full layers' densities were 27% off, which misses. On metals the outcome was right for 42 of 43 molecules that react on heating, and 18 of 27 that leave whole, which misses. Another 5 of its slowest cases hadn't ended. No rate was checked for a precursor of Mo, Ru or Hf, on a native oxide, or for any precursor on a layer.", "Outside the rates, energies are electronic ones, extrapolated to no smearing, with no zero-point, thermal or entropy terms and no spin–orbit coupling. They hold for this slab and coverage, and the slab's size wasn't varied for this case.", "The layer is one small, perfect patch, and its neighbours' rearranging adds noise to every energy. A molecule beside a gap, a step or an earlier loss may go much sooner. One that has made further bonds to the face or to its neighbours, which this layer leaves out, may go much later.", "These are calculated steps on ideal slabs, and no forecast of whether or where a film grows, even where the methods agree. A rule that we built on such steps called 22 of 50 published cases of selective deposition rightly (44%), where always saying “no selectivity” gets 25."], "doubts": ["The C₆H₁₂O that leaves is the enol. The ketone wasn't searched, and may leave sooner.", "Some of these results are doubtful; see the notes after them."], "reactions": [{"sort": "leaving with a proton of the face's", "equation": "C₆H₁₁O* + H* → C₆H₁₂O", "reacting_bonds": {"where_the_path's_search_began": "with the proton of an OH bonded to two Ti, for the second molecule that was tried", "bonds_to_form": ["H111–O112"], "bonds_to_break": ["O102–H111"], "bonds_free_to_break_or_stay": ["O112–Ti100"]}, "outcome": "One saddle was found on the path.", "values": [{"quantity": "energy of the highest saddle, from the surface before it", "eV": {"r²SCAN+rVV10": 0.81, "HSE06-D3(BJ)": 0.95, "optB88-vdW": 0.78, "rev-vdW-DF2": 0.79, "ωB97M-V": 0.87}, "agreement": "The slab's 5 methods with dispersion agree on the sign, and span 0.17 eV, or 21% of r²SCAN+rVV10's value."}, {"quantity": "reaction energy with all the products on the surface, from the surface before it", "eV": {"r²SCAN+rVV10": 0.69, "HSE06-D3(BJ)": 0.75, "optB88-vdW": 0.66, "rev-vdW-DF2": 0.69, "ωB97M-V": 0.62}, "agreement": "The slab's 5 methods with dispersion agree on the sign, and span 0.13 eV, or 19% of r²SCAN+rVV10's value."}, {"quantity": "reaction energy with the by-product in the gas, from the surface before it", "eV": {"r²SCAN+rVV10": 2.08, "HSE06-D3(BJ)": 2.23, "optB88-vdW": 2.29, "rev-vdW-DF2": 1.93, "ωB97M-V": 2.22}, "agreement": "The slab's 5 methods with dispersion agree on the sign, and span 0.36 eV, or 17% of r²SCAN+rVV10's value."}, {"quantity": "desorption energy of the by-product, which includes the surface's relaxation afterwards, with no barrier searched for", "eV": {"r²SCAN+rVV10": 1.39, "HSE06-D3(BJ)": 1.48, "optB88-vdW": 1.63, "rev-vdW-DF2": 1.25, "ωB97M-V": 1.6}, "agreement": "The slab's 5 methods with dispersion agree on the sign, and span 0.38 eV, or 27% of r²SCAN+rVV10's value."}], "states": [{"state": "the path's start", "is": "a minimum", "energy_eV": 0.04, "lengths_Å": {"H111–O112": 3.69, "O102–H111": 0.98, "O112–Ti100": 1.83}}, {"state": "the saddle", "is": "a saddle", "energy_eV": 0.81, "lengths_Å": {"H111–O112": 1.16, "O102–H111": 1.29, "O112–Ti100": 2.04}, "angles_deg": {"O102–H111–O112": 165, "Ti100–O112–H111": 113}, "imaginary_wavenumber_per_cm": 699, "bonded_neighbours_Å": {"Ti100": "O11 1.75, O71 1.87, O89 1.87, O112 2.04, O50 2.10", "O102": "Ti49 1.87, Ti28 2.05", "H111": "O112 1.16", "O112": "H111 1.16, C118 1.39, Ti100 2.04"}, "bader_charges_e": {"Ti100": 2.3, "O102": -1.21, "H111": 0.65, "O112": -1.23}, "gap_eV": {"r²SCAN+rVV10": 1.48, "HSE06-D3(BJ)": 2.43}, "dipole_e_Å": 1.2}, {"state": "the path's end", "is": "a minimum", "energy_eV": 0.69, "lengths_Å": {"H111–O112": 0.98, "O102–H111": 2.44, "O112–Ti100": 2.13}, "bonded_neighbours_Å": {"Ti100": "O11 1.74, O89 1.84, O71 1.85, O50 2.01, O112 2.13", "O102": "Ti49 1.80, Ti28 1.96", "H111": "O112 0.98", "O112": "H111 0.98, C118 1.43, Ti100 2.13"}, "bader_charges_e": {"Ti100": 2.3, "O102": -1.13, "H111": 0.62, "O112": -1.19}, "gap_eV": {"r²SCAN+rVV10": 1.45, "HSE06-D3(BJ)": 2.41}, "dipole_e_Å": 1.21}, {"state": "the surface after the step", "is": "a minimum", "bonded_neighbours_Å": {"Ti100": "O11 1.73, O71 1.82, O89 1.83, O50 1.92", "O102": "Ti49 1.81, Ti28 2.02, Ti19 2.31"}, "bader_charges_e": {"Ti100": 2.27, "O102": -1.15}, "gap_eV": {"r²SCAN+rVV10": 1.53, "HSE06-D3(BJ)": 2.49}, "band_edges_from_the_vacuum_eV": {"r²SCAN+rVV10": {"highest_filled": -5.03, "lowest_empty": -3.5}, "HSE06-D3(BJ)": {"highest_filled": -5.54, "lowest_empty": -3.05}}, "dipole_e_Å": 1.22, "other_bonds_since_the_reactants": "Ti19–O102 formed"}, {"state": "the leaving gas", "is": "a molecule of C₆H₁₂O", "lengths_Å": {"H111–O112": 0.96}, "bonded_neighbours_Å": {"H111": "O112 0.96", "O112": "H111 0.96, C118 1.37"}, "bader_charges_e": {"H111": 0.57, "O112": -1.15}, "homo_lumo_gap_eV": {"r²SCAN+rVV10": 5.02, "HSE06-D3(BJ)": 5.32}}], "vibrations_at_its_top": {"method": "r²SCAN+rVV10, harmonic, with imaginary wavenumbers written as negative", "moving_atoms": "C6H12O2", "zero_point_energy_less_the_reactants_eV": -0.12, "wavenumbers_per_cm": [3140, 3125, 3098, 3093, 3085, 3083, 3067, 3038, 3011, 3010, 3004, 1697, 1532, 1494, 1485, 1485, 1483, 1468, 1454, 1398, 1393, 1372, 1342, 1307, 1295, 1281, 1201, 1161, 1143, 1091, 1085, 1065, 1056, 999, 952, 866, 853, 816, 774, 754, 642, 557, 519, 428, 406, 361, 318, 308, 271, 239, 223, 202, 169, 122, 103, 98, 76, 72, 51, -637]}, "positions_Å": {"the saddle": "O11 -1.20 9.07 13.86; Ti28 2.74 10.02 15.60; Ti49 2.36 13.04 15.85; O50 0.48 6.92 13.84; O71 -1.54 6.96 15.61; O89 1.48 8.77 15.37; Ti100 -0.33 8.32 15.18; O102 1.33 11.51 15.59; H111 0.29 10.84 15.97; O112 -0.44 10.01 16.32; H114 -1.87 8.59 17.76; C115 -4.40 8.17 18.26; C116 -3.89 9.48 17.67; C117 -2.44 9.43 17.35; C118 -1.77 10.30 16.59; C119 -2.30 11.55 15.99; C120 -1.98 12.79 16.84; H121 -3.87 7.93 19.19; H122 -4.27 7.35 17.57; H123 -5.47 8.24 18.49; H124 -4.09 10.30 18.37; H125 -4.48 9.72 16.77; H126 -1.88 11.69 14.99; H127 -3.38 11.45 15.87; H128 -0.91 12.96 16.90; H129 -2.36 12.66 17.86; H130 -2.44 13.68 16.40", "the surface after the step": "O11 -1.25 9.07 13.86; Ti19 1.01 13.09 12.89; Ti28 2.49 10.25 15.50; Ti49 2.41 13.28 15.70; O50 0.64 6.88 13.91; O71 -1.60 7.08 15.66; O89 0.95 9.27 15.73; Ti100 -0.30 8.16 14.99; O102 1.62 11.93 14.80"}}], "rates": {"about": "Rates are by transition-state theory, from each named method's energies on r²SCAN+rVV10's structures, with a value for each temperature. The spread is the range of the methods' logarithms. rev-vdW-DF2 and optB88-vdW are close kin, so their agreement shows little. Gases are ideal, with their translation, rigid rotation, symmetry number and spin. Calculated vibrations are r²SCAN+rVV10's harmonic ones, of the whole molecule and of the surface's light atoms that it engages. A small imaginary one counts as real, and any under 50 cm⁻¹ is raised to that. Every site is taken to cover 0.2 nm², to match the calculated one, to ignore its neighbours and to trap each molecule that strikes it while it's empty. Desorption follows from that by detailed balance. “At once” marks a constant over kT/h, about 10¹³ s⁻¹, where this theory fails and no spread is given. A reaction's rate is how fast an unreacted site is converted for good, if that were its only reaction. A layer's group that leaves as a molecule counts as lost only once it's in the gas. Tunnelling, other conformers and a weakly bound molecule's free gliding are left out, so the spread isn't the whole error. These are single steps on an ideal face, and not rates of growth.", "celsius": [150, 250, 350, 450], "reactions": [{"equation": "C₆H₁₁O* + H* → C₆H₁₂O", "vibrations": "calculated", "over_its_transition_state": {"log10_prefactor_per_second_at_250_C": 13.1, "arrhenius_activation_energy_eV_at_250_C": {"r²SCAN+rVV10": 0.7, "rev-vdW-DF2": 0.69, "optB88-vdW": 0.68, "HSE06-D3(BJ)": 0.85, "ωB97M-V": 0.77}, "log10_rate_constant_per_second": {"r²SCAN+rVV10": [4.7, 6.3, 7.4, 8.2], "rev-vdW-DF2": [4.8, 6.4, 7.5, 8.3], "optB88-vdW": [5.0, 6.5, 7.6, 8.4], "HSE06-D3(BJ)": [2.9, 4.9, 6.2, 7.2], "ωB97M-V": [3.9, 5.7, 6.9, 7.7], "spread": [2.1, 1.6, 1.4, 1.2]}}, "log10_reverse_rate_constant_per_second": {"r²SCAN+rVV10": ["at once", 13.0, 12.9, 12.9], "rev-vdW-DF2": ["at once", 13.0, 13.0, 13.0], "optB88-vdW": [12.9, 12.9, 12.9, 12.9], "HSE06-D3(BJ)": [11.9, 12.1, 12.2, 12.3], "ωB97M-V": [11.4, 11.7, 11.8, 12.0], "spread": [null, 1.3, 1.2, 1.0]}, "desorption_of_its_by_product": {"log10_prefactor_per_second_at_250_C": 18.8, "arrhenius_activation_energy_eV_at_250_C": {"r²SCAN+rVV10": 1.27, "rev-vdW-DF2": 1.14, "optB88-vdW": 1.51, "HSE06-D3(BJ)": 1.37, "ωB97M-V": 1.48}, "log10_rate_constant_per_second": {"r²SCAN+rVV10": [3.6, 6.5, 8.5, 9.9], "rev-vdW-DF2": [5.2, 7.8, 9.6, 10.8], "optB88-vdW": [0.7, 4.2, 6.5, 8.2], "HSE06-D3(BJ)": [2.4, 5.6, 7.7, 9.2], "ωB97M-V": [1.1, 4.5, 6.8, 8.4], "spread": [4.5, 3.6, 3.1, 2.6]}}, "log10_rate_per_site_per_second": {"r²SCAN+rVV10": [-4.7, -0.1, 3.0, 5.2], "rev-vdW-DF2": [-3.0, 1.3, 4.1, 6.2], "optB88-vdW": [-7.2, -2.2, 1.2, 3.7], "HSE06-D3(BJ)": [-6.5, -1.6, 1.7, 4.1], "ωB97M-V": [-6.3, -1.5, 1.8, 4.2], "spread": [4.2, 3.5, 2.9, 2.5]}}]}, "notes_on_the_results": {"doubts": ["This is one patch of 1.5 nm² of one glass, whose sites differ from each other and from other patches'. It has a hollow about 5 Å deep. In r²SCAN+rVV10 its three water molecules gain 1.35, 1.05 and 0.44 eV in turn, so the last is too weakly bound to stay even in moist air, and the second would probably desorb in a hot, dry reactor.", "The step C₆H₁₁O* + H* → C₆H₁₂O uses up a cell's 2 remaining acidic H, so by itself it can take at most 2 of its 4 molecules, and only thins the layer.", "The layer is crowded, in that its weakest molecule gains 0.5 eV less than a lone one in r²SCAN+rVV10. Any one molecule's loss can relieve that, so a fast loss may only thin the layer."]}, "run_times": ["r²SCAN+rVV10 relaxation, with the learned potential PET-MAD choosing the steps, 3 runs (162 to 181 atoms): 95 to 214 s each on 16 vCPUs (AMD EPYC).", "r²SCAN+rVV10 single point, with a search for lower electronic states, 7 runs (162 to 181 atoms): 213 to 572 s each on 16 vCPUs (AMD EPYC, Intel Xeon).", "search for the step's paths with the learned potential PET-MAD and D3(BJ) (181 atoms): 4,258 s on 32 vCPUs (AMD EPYC).", "r²SCAN+rVV10 search for saddles and their ends in the DFT code, with the learned potential PET-MAD choosing the steps (181 atoms): 931 s on 16 vCPUs (AMD EPYC).", "r²SCAN+rVV10 relaxation of a molecule in the DFT code, with the learned potential PET-MAD choosing the steps (19 atoms): 39 s on 8 vCPUs (AMD EPYC).", "r²SCAN+rVV10 single point of a molecule in the DFT code, with a search for lower electronic states (19 atoms): 71 s on 8 vCPUs (AMD EPYC).", "rev-vdW-DF2 single point of a molecule in the DFT code, with a search for lower electronic states (19 atoms): 24 s on 8 vCPUs (AMD EPYC).", "optB88-vdW single point of a molecule in the DFT code, with a search for lower electronic states (19 atoms): 23 s on 8 vCPUs (AMD EPYC).", "HSE06-D3(BJ) single point of a molecule in the DFT code, with a search for lower electronic states (19 atoms): 9 s on one H200.", "ωB97M-V single point of a molecule in the DFT code, with a search for lower electronic states (19 atoms): 13 s on one H200.", "rev-vdW-DF2 single point, with a search for lower electronic states (181 atoms): 119 s on 16 vCPUs (Intel Xeon).", "optB88-vdW single point, with a search for lower electronic states (181 atoms): 61 s on 16 vCPUs (AMD EPYC).", "HSE06-D3(BJ) single point, with a search for lower electronic states (181 atoms): 19 s on one H200.", "ωB97M-V single point, with a search for lower electronic states (181 atoms): 55 s on one H200.", "rev-vdW-DF2 single points on 3 structures in the DFT code, with a search for lower electronic states (181 atoms): 269 s on 16 vCPUs (AMD EPYC).", "optB88-vdW single points on 3 structures in the DFT code, with a search for lower electronic states (181 atoms): 214 s on 16 vCPUs (AMD EPYC).", "HSE06-D3(BJ) single points on 3 structures in the DFT code, with a search for lower electronic states (181 atoms): 54 s on one H200.", "ωB97M-V single points on 3 structures in the DFT code, with a search for lower electronic states (181 atoms): 145 s on one H200.", "r²SCAN+rVV10 force constants by finite differences in the DFT code, 7 runs (162 to 181 atoms): 119 to 1,043 s each on 16 vCPUs (AMD EPYC).", "r²SCAN+rVV10 force constants by finite differences in the DFT code (19 atoms): 827 s on 8 vCPUs (AMD EPYC)."]}